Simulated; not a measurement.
{"formula": "Y3BiRu4O14", "space_group": "R-3m", "property": "electric field gradients and quadrupole couplings", "method": {"name": "r²SCAN", "program": "dft", "known_error": "In our tests on 74 crystals, none a known magnet or with a U, 83 quadrupole couplings lay typically 10% from the measured ones, but small ones can be far off, and in four salts with nearly degenerate d orbitals Fe's Mössbauer splittings were mostly 1.6 to 3 times too large."}, "notes": ["The gradients are for atoms at rest. Vzz is the tensor's principal value of largest size. A coupling is the size of eQVzz/h, for the isotope's tabulated quadrupole moment Q (Stone, IAEA, INDC(NDS)-0833, 2021, and for Bi arXiv:2503.19488). A site's number counts its element's sites in the structure's order. The gradients are calculated with harder PAW data than usual, which can change the gradients at elements other than Bi by about a tenth.", "Spin–orbit coupling is left out, which can move the gradients at and beside Bi. In our tests it moved some heavy elements' by next to nothing, and Bi's in Bi₂Se₃ by over half.", "The remaining notes are on the crystal's structure and ground state.", "The magnetic orders were compared without spin–orbit coupling, which is strong on Ru, and can change which is lowest.", "r²SCAN can choose the wrong magnetic order, or give one to a crystal that really has none."], "caution": "The crystal's structure or ground state is in some doubt; see the notes after the results.", "structure": {"cell": {"a": 7.222, "c": 17.611}, "sites": [["Y", "9d", 0.5, 0, 0.5], ["Bi", "3a", 0, 0, 0], ["Ru", "3b", 0, 0, 0.5], ["Ru", "9e", 0.5, 0, 0], ["O", "6c", 0, 0, 0.129], ["O", "18h", 0.1377, 0.8623, 0.6956], ["O", "18h", 0.1402, 0.8598, 0.4453]], "relaxed_in": "r²SCAN", "starting_structure": "a calculated one from the Materials Project"}, "values": {"sites": {"Y": {"Vzz_1e21_V_per_m2": -12.8, "asymmetry": 0.06}, "Bi": {"Vzz_1e21_V_per_m2": -10.7, "asymmetry": 0.55, "Vzz_axis": "along c (towards a neighbouring O)", "isotope": "209Bi", "quadrupole_coupling_size_MHz": 109, "highest_NQR_line_MHz": 17.7}, "Ru1": {"Vzz_1e21_V_per_m2": -15.0, "asymmetry": 0.05, "isotope": "101Ru", "quadrupole_coupling_size_MHz": 167, "highest_NQR_line_MHz": 49.9}, "Ru2": {"Vzz_1e21_V_per_m2": -14.6, "asymmetry": 0.21, "isotope": "101Ru", "quadrupole_coupling_size_MHz": 162, "highest_NQR_line_MHz": 48.2}, "O1": {"Vzz_1e21_V_per_m2": 2.99, "asymmetry": 0.06, "isotope": "17O", "quadrupole_coupling_size_MHz": 1.85, "highest_NQR_line_MHz": 0.554}, "O2": {"Vzz_1e21_V_per_m2": 5.22, "asymmetry": 0.58, "isotope": "17O", "quadrupole_coupling_size_MHz": 3.23, "highest_NQR_line_MHz": 0.916}, "O3": {"Vzz_1e21_V_per_m2": 5.84, "asymmetry": 0.56, "isotope": "17O", "quadrupole_coupling_size_MHz": 3.61, "highest_NQR_line_MHz": 1.03}}}, "ground_state": {"method": "r²SCAN", "program": "dft", "energy_above_hull_meV_per_atom": 4, "magnetic_order": "antiferromagnetic"}, "notes_on_the_results": {"notes": ["By Löwdin's projections, Bi's p orbital along the axis of Vzz holds 0.51 electrons, and the two across it 0.53 each on average. These counts move charge from anions to cations, so they compare only between sites with like neighbours, and to about 0.03 electron. In our tests an imbalance of under 0.2 electron followed the gradient poorly.", "The gradients are those of the magnetic state, whose order, uneven filling of the orbitals or slight distortion can give a site a gradient or an asymmetry that the structure's symmetry forbids. Where it makes a site's atoms differ, the largest is given. Vzz runs from −4.96 to +5.22 at O2 and from +5.65 to +5.84 at O3. An NQR line leaves out the hyperfine field of that order, which would split it.", "The remaining notes are on the crystal's structure and ground state.", "One compound that might be among its lowest competing phases, Bi₁₅Ru₁₆O₅₅ (from the Materials Project, space group Cm, with 172 atoms in its primitive cell), went uncalculated, so the energy above the hull may be too low.", "In its magnetic order, a distortion shifts atoms by up to 0.06 Å, which is averaged out in the structure that is given.", "The ground state's band edges weren't searched for again with spin–orbit coupling, so its gap with that may be too wide.", "Without a U, the gap in r²SCAN of a compound with moments on an open d shell can be several times too narrow."]}, "run_times": {"this_property": ["r²SCAN single point with electric field gradients (44 atoms, 216 k-points, spin-polarised, 800 eV cutoff): 20 min on 16 vCPUs (AMD EPYC).", "r²SCAN single point (44 atoms, 216 k-points, spin-polarised): 6.4 min on 16 vCPUs (AMD EPYC).", "Together these used 7.1 vCPU-hours."]}}